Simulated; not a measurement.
{"material": "amorphous Si₄₃La₂₄Nb₁₉Bi₁₄ oxide", "nominal_atomic_percent": {"Bi": 4.82, "La": 8.26, "Nb": 6.54, "O": 65.58, "Si": 14.8}, "how_its_cells_were_made": "The learned potential PET-MAD-S 1.6 cooled 6 melts of about 102 atoms (starting temperature 3700 to 4100 K) at 80 to 91 K/ps, with its pressure corrected to DFT's, to 45% of their starting temperature, and then to 300 K in a few ps. VASP, in r²SCAN+rVV10 without spin, then relaxed each glass's atoms and volume at 0 K. Springs kept the hot anions from pairing. So fast a quench leaves more disorder than a real glass has, and the composition may really crystallise or unmix.", "cell": "Number 6 of 6. One cell's values scatter about the glass's.", "atoms_in_the_cell": {"Bi": 5, "La": 8, "Nb": 7, "O": 67, "Si": 15}, "structure": {"method": "A learned potential's quench, last relaxed in r²SCAN+rVV10 by our DFT code.", "cubic_cell_side_angstrom": 11.387, "positions_angstrom": {"Bi": [[1.91, 7.0, 3.84], [4.66, 7.51, 0.21], [7.48, 10.97, 4.64], [4.16, 2.7, 9.5], [0.43, 1.68, 6.87]], "La": [[10.51, 6.09, 10.1], [1.32, 8.47, 7.24], [0.73, 1.42, 1.82], [5.89, 2.53, 1.42], [2.57, 10.76, 4.61], [9.84, 7.96, 4.62], [6.11, 3.18, 5.2], [6.61, 10.56, 9.9]], "Nb": [[7.34, 4.24, 8.99], [2.5, 4.42, 0.69], [9.08, 2.6, 3.18], [9.35, 4.42, 6.54], [4.6, 0.65, 7.05], [9.22, 9.48, 7.77], [1.45, 9.19, 0.59]], "O": [[0.56, 10.92, 3.23], [9.3, 10.75, 11.0], [5.5, 10.2, 7.44], [7.4, 4.11, 7.0], [5.42, 8.03, 9.63], [3.57, 6.69, 8.32], [7.36, 1.83, 3.39], [8.04, 7.13, 3.55], [10.65, 3.7, 2.49], [11.2, 4.07, 9.64], [9.41, 6.0, 5.82], [0.01, 11.06, 5.84], [7.45, 1.03, 0.02], [11.37, 4.06, 6.38], [0.5, 10.92, 11.33], [8.51, 11.33, 8.27], [2.74, 5.03, 10.19], [2.78, 0.29, 6.96], [10.36, 1.44, 4.16], [5.97, 5.59, 8.7], [11.35, 6.18, 3.31], [5.07, 9.66, 0.41], [5.0, 0.73, 9.18], [0.61, 1.59, 8.94], [8.8, 3.6, 4.73], [4.68, 2.54, 7.19], [8.23, 8.72, 9.05], [2.23, 4.51, 7.67], [4.37, 3.03, 3.56], [9.65, 2.11, 7.02], [8.19, 5.02, 10.69], [3.39, 5.8, 1.4], [10.44, 8.22, 7.03], [4.23, 9.66, 2.92], [9.61, 5.81, 1.27], [9.13, 5.04, 8.38], [5.78, 9.12, 5.0], [5.98, 3.48, 10.22], [5.51, 7.45, 2.9], [2.12, 1.58, 3.96], [9.51, 10.33, 3.99], [11.12, 8.62, 11.04], [4.86, 0.42, 5.23], [3.82, 3.09, 0.4], [1.04, 8.62, 4.84], [1.2, 2.66, 11.3], [7.11, 1.3, 6.54], [1.41, 6.3, 5.93], [6.31, 5.04, 3.86], [2.34, 3.98, 5.07], [2.71, 8.28, 11.0], [1.3, 8.29, 2.11], [3.47, 8.98, 6.18], [10.07, 1.88, 10.72], [2.01, 3.61, 2.45], [8.28, 9.47, 6.14], [6.93, 5.93, 1.43], [7.86, 2.4, 8.87], [2.64, 10.66, 1.22], [1.05, 6.65, 8.81], [6.88, 9.86, 2.85], [4.85, 0.6, 1.68], [9.59, 1.16, 1.71], [0.64, 5.34, 0.8], [10.88, 10.07, 8.87], [8.14, 3.62, 1.63], [5.63, 7.58, 7.02]], "Si": [[5.67, 8.98, 3.38], [2.35, 5.7, 8.79], [2.79, 3.04, 3.79], [4.24, 10.57, 1.5], [10.79, 11.24, 4.31], [8.2, 5.07, 0.91], [8.29, 1.43, 7.63], [5.06, 8.98, 6.45], [1.47, 4.73, 6.23], [0.07, 2.57, 10.12], [10.72, 10.14, 10.48], [5.19, 6.95, 8.44], [10.98, 5.22, 2.04], [9.04, 0.93, 0.18], [6.76, 6.33, 3.07]]}}, "density": {"method": "The volume that VASP's r²SCAN+rVV10 gave after the learned potential's quench.", "known_error": "It was 4% from the measured density (root mean square) in 45 oxide glasses and dense films.", "g_per_cm3": 4.84}, "thermal_conductivity": {"method": "Calculated by the harmonic theory of Allen and Feldman, in r²SCAN+rVV10 without spin, by our plane-wave PAW DFT code. That relaxed the cell's atoms again at its volume, to 0.003 eV/Å, and found its force constants by perturbation theory, at 500 eV and Γ. They were interpolated to 4×4×4 wavevectors, with the long-ranged forces of the Born charges. A mode's diffusivity sums its couplings to the others by the heat flux, and we gave that sum's delta function a Gaussian's standard deviation of 1.1 meV, which is four spacings of the lower half of the modes. The modes have Bose–Einstein statistics, and the structure is frozen at every temperature. Anharmonicity, the long free paths of sound waves, any electrons' heat and a film's interfaces are left out.", "known_error": "It usually reads low, and it failed its check on films. For about 55 bulk oxide glasses at room temperature, it gave a median 0.8 of the measured value, and 0.65 to 1.1 for eight in ten. About a quarter of those were measured as diffusivities, which we multiplied by our own heat capacities. For 19 oxide and nitride films the median was 0.8 too, but that range was 0.5 to 1.6, and it predicted the changes between one laboratory's films no better than assuming none. In–Zn and In–Ga–Zn oxides read 0.45 to 0.75, and no oxide of Hf or Zr could be checked. Other temperatures are nearly unchecked, and the cold values can be much lower still, as Si₃N₄'s was at 100 K.", "at_300_k_w_per_m_k": 0.62, "along_x_y_and_z_at_300_k_w_per_m_k": [0.585, 0.59, 0.685], "by_temperature_w_per_m_k": {"100 K": 0.339, "150 K": 0.449, "200 K": 0.525, "250 K": 0.579, "300 K": 0.62, "400 K": 0.675, "500 K": 0.709, "600 K": 0.73}}, "dielectric_response": {"method": "Perturbation theory in r²SCAN+rVV10 by our DFT code, on a shifted 2×2×2 mesh, with the ions' part from the harmonic modes at Γ. One soft mode can dominate that part in a cell.", "known_error": "These weren't themselves checked against measurements. In 356 oxide cells both constants were a median 2% above those of a method in VASP, whose static constant erred by about 25% against measured oxides. That one was 1.6 to 1.8 times too high for five of nine films with much La or Zr, and only 0.4 to 0.6 of the four highest measured constants, those of Nb₂O₅, SrTa₂O₆, LaLuO₃ and a bismuth borate.", "electronic_dielectric_constant": 3.56, "static_dielectric_constant": 14.5, "mean_born_charges_e": {"Bi": 3.96, "La": 4.19, "Nb": 5.34, "O": -2.14, "Si": 3.5}}, "run_times": ["r²SCAN+rVV10 relaxation, perturbation theory with a field and Allen–Feldman sums in our DFT code (102 atoms): 625 s on 16 vCPUs (AMD EPYC)."]}